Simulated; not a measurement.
{"formula": "BaCa2PdO5", "space_group": "Immm", "property": "electric field gradients and quadrupole couplings", "method": {"name": "r²SCAN", "program": "dft", "known_error": "In our tests on 74 crystals, 83 quadrupole couplings of various elements lay typically 10% from the measured ones, and within 25% four times in five, though small ones can be far off."}, "notes": ["The gradients are for atoms at rest. Vzz is the tensor's principal value of largest size. A coupling is the size of eQVzz/h, for the isotope's tabulated quadrupole moment Q (Stone, IAEA, INDC(NDS)-0833, 2021). A site's number counts its element's sites in the structure's order."], "caution": "Some of these results are doubtful; see the notes after them.", "structure": {"cell": {"a": 3.893, "b": 5.786, "c": 11.12}, "sites": [["Ba", "2a", 0, 0, 0], ["Ca", "4j", 0.5, 0, 0.2891], ["Pd", "2c", 0.5, 0.5, 0], ["O", "2d", 0.5, 0, 0.5], ["O", "8l", 0, 0.2345, 0.3646]], "relaxed_in": "r²SCAN", "starting_structure": "a calculated one, made by putting other elements into a structure from the Materials Project or the Crystallography Open Database and relaxing it with the learned potential PET-OMat"}, "values": {"sites": {"Ba": {"Vzz_1e21_V_per_m2": 14.6, "asymmetry": 0.15, "isotope": "137Ba", "quadrupole_coupling_size_MHz": 83.1, "highest_NQR_line_MHz": 41.7}, "Ca": {"Vzz_1e21_V_per_m2": -2.18, "asymmetry": 0.47, "isotope": "43Ca", "quadrupole_coupling_size_MHz": 2.15, "highest_NQR_line_MHz": 0.45}, "Pd": {"Vzz_1e21_V_per_m2": null}, "O1": {"Vzz_1e21_V_per_m2": 19.7, "asymmetry": 0.0, "Vzz_axis": "along a (towards a neighbouring Pd)", "isotope": "17O", "quadrupole_coupling_size_MHz": 12.2, "highest_NQR_line_MHz": 3.65}, "O2": {"Vzz_1e21_V_per_m2": 11.9, "asymmetry": 0.14, "Vzz_axis": "towards a neighbouring Pd", "isotope": "17O", "quadrupole_coupling_size_MHz": 7.38, "highest_NQR_line_MHz": 2.2}}}, "ground_state": {"method": "r²SCAN", "program": "dft", "energy_above_hull_meV_per_atom": 37, "magnetic_order": "none"}, "notes_on_the_results": {"notes": ["In 10²¹ V/m², Vzz comes out as +6.21 (asymmetry 0.59) at Pd. That isn't given as a value, since it's what is left of large parts that cancel, on which our codes have disagreed.", "By Löwdin's projections, O1's p orbital along the axis of Vzz holds 1.36 electrons, and the two across it 1.82 each on average; O2's p orbital along the axis of Vzz holds 1.46 electrons, and the two across it 1.76 each on average. These counts move charge from anions to cations, so they compare only between sites with like neighbours, and to about 0.03 electron. In our tests such counts followed large changes of a gradient, but not always those of about 10%.", "At Ba and Ca, a coarser mesh of k-points may change the gradient by up to a quarter, or by 0.04 × 10²¹ V/m² where it is small.", "The remaining notes are on the crystal's structure and ground state.", "The ground state's bands, in r²SCAN, touch or overlap only slightly, and that functional can close a real gap."]}, "run_times": {"this_property": ["r²SCAN single point with electric field gradients, 2 runs (9 atoms): 11 s (1,536 k-points) and 17 s (3,000 k-points) on 16 vCPUs (AMD EPYC).", "r²SCAN single point (9 atoms, 648 k-points): 22 s on 4 vCPUs (AMD EPYC).", "Together these used 8.9 vCPU-minutes."]}}